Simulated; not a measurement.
{"formula": "Rb2S3", "space_group": "Cmc2_1", "property": "effective masses", "method": {"name": "r²SCAN+rVV10 without spin–orbit coupling or phonons, as the bare bands' conductivity masses, averaged over each edge's carriers at 300 K", "program": "The DFT code and BoltzTraP2 26.3.1", "known_error": "We have no test on bands as narrow as its holes', whose masses depend strongly on the functional, and whose real carriers often hop as small polarons, while in our tests the electrons' masses of 12 semiconductors were 8% off HSE06's."}, "notes": ["A carrier's mass is the harmonic mean over directions.", "The distance to the next band is the least at one k-point, among the states within 0.1 eV of the edge.", "Coordinates of k are in the reciprocal axes of the conventional cell.", "The remaining notes are on the crystal's structure and ground state.", "The gap in r²SCAN+rVV10 is typically 20 to 30% too narrow, by our tests."], "caution": "The crystal's structure or ground state is in some doubt; see the notes after the results.", "structure": {"cell": {"a": 7.449, "b": 10.387, "c": 7.616}, "sites": [["Rb", "4a", 0, 0.0733, 0], ["Rb", "4a", 0, 0.3957, 0.2258], ["S", "4a", 0, 0.2949, 0.6869], ["S", "8b", 0.2248, 0.3383, 0.8406]], "relaxed_in": "r²SCAN+rVV10", "starting_structure": "a measured one from the Crystallography Open Database"}, "values": {"electron_mass_mₑ": 0.63, "electron_masses_by_direction_mₑ": {"along a": 0.33, "along c": 0.69, "along b": 3.7}, "electron_density_of_states_mass_mₑ": 0.92, "effective_density_of_conduction_states_at_300_K_per_cm3": 2.2e+19, "conduction_bottom_at": "zone-boundary point k = (0, 1, 0)", "distance_to_the_next_conduction_band_eV": 1.13, "hole_mass_mₑ": 4.5, "hole_masses_by_direction_mₑ": {"along c": 3.1, "along a": 4.0, "along b": 11}, "hole_density_of_states_mass_mₑ": 6.2, "effective_density_of_valence_states_at_300_K_per_cm3": 3.9e+20, "valence_top_at": "near k = (0.64, 0, 0)", "distance_to_the_next_valence_band_eV": 0.11}, "ground_state": {"method": "r²SCAN+rVV10", "program": "dft", "energy_above_hull_meV_per_atom": 0, "magnetic_order": "none"}, "notes_on_the_results": {"notes": ["The remaining notes are on the crystal's structure and ground state.", "Learned potentials relaxed some other structures of this formula and put them higher, and DFT didn't calculate them, so one may still be lower."]}, "run_times": {"this_property": ["r²SCAN+rVV10 single point with band energies, 2 runs (10 atoms, 36 k-points): 8 s (bands at 1 k-point) and 16 s (bands at 42 k-points) on 4 vCPUs (AMD EPYC).", "r²SCAN+rVV10 single point with band energies, 5 runs (10 atoms, 36 k-points): from 10 s (bands at 187 k-points) to 20 s (bands at 320 k-points) on 16 vCPUs (AMD EPYC), summing to 69 s.", "BoltzTraP2, band interpolation and Boltzmann transport (10 atoms, 3 bands, 675 irreducible k-points): 17 s on 4 vCPUs (Intel Xeon).", "Together these used 21 vCPU-minutes."]}}